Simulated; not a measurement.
{"formula": "K2SrCeSe4", "space_group": "P2/m", "property": "lattice thermal conductivity", "of": {"temperature_K": 300}, "method": {"name": "the phonons' Boltzmann equation with three-phonon, four-phonon and isotope scattering, and wave-like tunnelling between branches, on forces from r²SCAN+rVV10", "program": "The DFT code, phono3py 4.13 and FourPhonon 1.3, with our own scripts for the force constants", "known_error": "In our test of r²SCAN near 300 K on 44 crystals that are bonded in three dimensions, it lay typically 13% above single crystals' measured values and 50% above polycrystals', and one in ten was off by a factor of 2."}, "notes": ["The crystal is taken as perfectly ordered, and any mixing of its elements on one kind of site, as in a solid solution, would usually lower the conductivity, and greatly if their masses differ widely.", "The conductivity is a mean over directions, for the perfect lattice as it is at 0 K, whether or not that survives to this temperature.", "The force constants were fitted to the forces in 178 randomly displaced supercells, with Born charges found by perturbation theory with r²SCAN.", "The strongest bonds set the cubic forces' share, which says little of a loosely held atom.", "The carriers' medians are weighted by the heat that each mode carries, and that of the free path needn't be the product of the other two. These medians follow whichever modes still carry the heat, so more scattering can raise them.", "The carriers' speed along a direction is only its part that way, and the figures that name no direction are of the mean.", "Branches are counted from the lowest at each wavevector.", "The phonons' mesh has 1,377 wavevectors, and a listed mode's share of the heat is that of all its equivalent wavevectors together. The modes nearest Γ also stand for the longer waves that the mesh misses, so their shares, and those of the lowest frequencies, depend on the mesh.", "Tunnelling between branches is in the conductivity, and is left out of the shares of the heat and of the medians.", "An element's sites are numbered in the order in which the structure lists them.", "Wavevectors q are in the reciprocal axes of the conventional cell.", "The remaining notes are on the crystal's structure and ground state.", "r²SCAN leaves the 4f electron of trivalent Ce at the Fermi level, which can make an insulator a metal. A partly filled 4f shell has several states in r²SCAN, and a calculation can end in one that is up to 0.1 eV per atom above the lowest."], "caution": "The crystal's structure or ground state is in some doubt; see the notes after the results.", "values": {"conductivity_W_per_m_K": 3.3, "conductivity_by_axis_W_per_m_K": {"a": 3.4, "b": 4.4, "c": 2.0}, "principal_conductivities_W_per_m_K": [1.9, 3.4, 4.4], "isotopically_pure_conductivity_W_per_m_K": 3.3, "conductivity_in_100_nm_grains_W_per_m_K": 2.6, "conductivity_by_axis_within_one_100_nm_grain_W_per_m_K": {"a": 2.6, "b": 3.6, "c": 1.6}, "frequency_below_which_heat_is_carried_in_100_nm_grains_cm-1": {"50%": 63, "90%": 130}, "percent_of_heat_by_the_lowest_three_branches_in_100_nm_grains": 57, "lattice_thermal_diffusivity_mm2_per_s": 2.5, "isochoric_heat_capacity_MJ_per_m3_K": 1.3, "heat_carriers": {"median_free_path_nm": 20, "median_speed_km_per_s": 1.7, "median_lifetime_ps": 11, "percent_of_heat_capacity_that_carries_half_the_heat": 4.7}, "heat_carriers_along_the_best_direction": {"median_speed_km_per_s": 1.4, "median_lifetime_ps": 11, "percent_of_heat_capacity_that_carries_half_the_heat": 3.1}, "heat_carriers_along_the_worst_direction": {"median_speed_km_per_s": 0.94, "median_lifetime_ps": 11, "percent_of_heat_capacity_that_carries_half_the_heat": 2.0}, "frequency_below_which_heat_is_carried_cm-1": {"50%": 57, "90%": 121}, "percent_of_heat_by_frequency_cm-1": {"0 to 20": 12, "20 to 40": 17, "40 to 60": 26, "60 to 80": 21, "80 to 100": 7, "100 to 120": 7, "120 to 140": 5, "140 to 160": 3, "over 160": 3}, "percent_of_heat_by_branch": {"1": 23, "2": 20, "3": 20, "4": 10, "5": 6, "6": 2, "7 to 24": 20}, "modes_that_carry_the_most_heat": [{"branch": 1, "at": "q = (0, 1/17, 1/9)", "equivalent_wavevectors": 4, "frequency_cm-1": 13, "speed_km_per_s": 2.0, "lifetime_ps": 140, "percent_of_heat": 1.4}, {"branch": 2, "at": "q = (1/9, 0, −1/9)", "equivalent_wavevectors": 2, "frequency_cm-1": 12, "speed_km_per_s": 2.0, "lifetime_ps": 240, "percent_of_heat": 1.4}, {"branch": 3, "at": "q = (1/9, 0, 0)", "equivalent_wavevectors": 2, "frequency_cm-1": 19, "speed_km_per_s": 3.7, "lifetime_ps": 61, "percent_of_heat": 1.3}, {"branch": 3, "at": "q = (0, 1/17, 0)", "equivalent_wavevectors": 2, "frequency_cm-1": 18, "speed_km_per_s": 4.0, "lifetime_ps": 44, "percent_of_heat": 1.0}, {"branch": 3, "at": "q = (0, 0, 1/9)", "equivalent_wavevectors": 2, "frequency_cm-1": 17, "speed_km_per_s": 3.4, "lifetime_ps": 45, "percent_of_heat": 0.8}, {"branch": 1, "at": "q = (1/9, 0, −1/9)", "equivalent_wavevectors": 2, "frequency_cm-1": 12, "speed_km_per_s": 1.9, "lifetime_ps": 130, "percent_of_heat": 0.7}, {"branch": 1, "at": "q = (0, 1/17, 0)", "equivalent_wavevectors": 2, "frequency_cm-1": 9, "speed_km_per_s": 1.9, "lifetime_ps": 140, "percent_of_heat": 0.7}, {"branch": 1, "at": "q = (1/9, 1/17, 1/9)", "equivalent_wavevectors": 4, "frequency_cm-1": 18, "speed_km_per_s": 1.9, "lifetime_ps": 81, "percent_of_heat": 0.6}], "heat_capacity_weighted_anharmonic_linewidth_percent_of_frequency": 1.3, "cubic_forces_at_classical_thermal_displacements_percent_of_harmonic": 21, "four_phonon_percent_of_heat_carrying_phonons_scattering": 14, "tunnelling_percent_of_conductivity": 5}, "structure": {"cell": {"a": 7.556, "b": 4.368, "c": 7.915, "beta": 108.34}, "sites": [["K", "1a", 0, 0, 0], ["K", "1e", 0.5, 0.5, 0], ["Sr", "1f", 0, 0.5, 0.5], ["Ce", "1g", 0.5, 0, 0.5], ["Se", "2m", 0.2623, 0, 0.7138], ["Se", "2n", 0.281, 0.5, 0.2903]], "relaxed_in": "r²SCAN+rVV10", "starting_structure": "a calculated one from the Alexandria database"}, "ground_state": {"method": "r²SCAN+rVV10", "program": "dft", "energy_above_hull_meV_per_atom": 13, "magnetic_order": "none"}, "notes_on_the_results": {"notes": ["The direction of the lowest principal value lies 2° from the normal to a and b.", "The conductivity would be 21% higher without four-phonon scattering, and 1% lower in the relaxation-time approximation.", "Our own correction for the longest sound waves, which phono3py's mesh samples poorly, gives 5% of the conductivity.", "The grains' walls are taken to scatter every phonon. The conductivity in grains includes 0.16 W/(m K) of tunnelling, which was calculated again with the walls' scattering added to the modes' widths. The values by axis within one grain include tunnelling.", "Tunnelling isn't calculated again for the mean values without four-phonon scattering and with one isotope of each element, but is held at 0.16 W/(m K).", "By the fitted force constants, the lowest optical mode at Γ is 63 cm⁻¹, with 50% of its kinetic energy on Se (26% on Se1 and 24% on Se2), 22% on Sr, 17% on Ce and 11% on K; and the lowest mode of the waves that double the cell, at q = (0, 0, 1/2), is 37 cm⁻¹, moving the atoms mostly along a, with 53% of its kinetic energy on Se (28% on Se1 and 25% on Se2), 30% on Ce and 17% on Sr. Under 40 cm⁻¹ the fit can be off by tens of cm⁻¹, and can hide a weak instability. A mode can be low because its atoms are heavy, so these shares needn't show which atom is held most loosely.", "A separate calculation of its harmonic spectrum, by frozen waves, found no imaginary mode at its own wavevectors.", "The remaining notes are on the crystal's structure and ground state.", "At its size, the gap in r²SCAN+rVV10 is typically 20 to 40% too narrow, by our tests, and can be under half the real one.", "Its Ce comes out tetravalent, with no moment, which is doubtful in a compound without N, O, F or Cl: in our tests Ce was trivalent in all 30 such compounds that had a gap and a measured structure, though most of their formulas ask for that. So the real crystal, if it exists, may have moments on Ce, and then a narrower gap or none, whatever the method's usual error."]}, "run_times": {"this_property": ["Drawing of randomly displaced supercells: 1 s on 4 vCPUs (AMD EPYC).", "r²SCAN+rVV10 single point, 138 runs: from 6 s (32 atoms, 2×2×2 k-mesh) to 54 s (32 atoms, 12 k-points) on 16 vCPUs, summing to 41 min.", "r²SCAN+rVV10 single point, 44 runs: from 16 s (24 atoms, 8 k-points) to 41 s (24 atoms, 2×2×2 k-mesh) on 4 vCPUs (Intel Xeon), summing to 20 min.", "r²SCAN DFPT permittivity and Born charges with their ground state (8 atoms, 100 k-points, 240-point k-mesh for the field's response in a reduced basis, 864-point k-mesh for the sum of the electric susceptibility): 10 min on 16 vCPUs (Intel Xeon).", "phono3py and FourPhonon, phonon Boltzmann transport with three-phonon scattering and randomly sampled four-phonon processes, after a fit of force constants to given forces (8 atoms, 1,377 three-phonon q-points): 6.3 min on 16 vCPUs (AMD EPYC).", "Together these used 17 vCPU-hours."]}}